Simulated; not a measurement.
{"formula": "Lu2GeO5", "space_group": "Pnma", "property": "relaxed structure and formation energy", "method": {"name": "r²SCAN", "program": "dft", "known_error": "On oxides and halides in our tests, it missed measured formation enthalpies by 0.07 eV per atom and volumes by 1% on average. Its competing phases and elements may have used any of our builds. Put on one zero, their energies agreed within 0.13 meV per atom in nine of ten, but about one magnetic run in fifty ended in another state."}, "notes": ["A learned potential took the relaxation's first steps, and DFT finished it. No distortion of lower symmetry was looked for, except any that an order of spins or orbitals brings, so the crystal may be unstable against one.", "The hull is built from a list of measured and predicted phases of these elements, in the same method. Most of those were relaxed by a learned potential and then loosely by DFT, which in a few left the potential's cell as it was.", "A label such as Lu1 counts that element's sites, in the structure's order.", "The formation energy is relative to hcp Lu (ferromagnetic in r²SCAN, unlike the real metal; the moments lower that metal by about 25 meV per Lu atom), diamond Ge and O₂ molecules.", "The relaxed crystal is itself among the listed phases, one from the Materials Project.", "The gap in r²SCAN is typically 20 to 30% too narrow, by our tests."], "values": {"formation_energy_eV_per_atom": -3.138, "energy_above_hull_meV_per_atom": 18, "cohesive_energy_eV_per_atom": 6.48, "band_gap_eV": 4.04, "gap_is_direct": false, "least_direct_gap_eV": 4.27, "density_g_per_cm3": 8.38, "volume_Å3_per_atom": 12.45, "magnetic_order": "none", "dimensions_of_bonding": 3, "is_polar": false, "nearest_neighbours_Å": {"Ge–O": 1.74, "Lu–O": 2.24}, "neighbours": {"Lu1 and Lu2": "7 O at 2.24 to 2.36 Å", "Ge": "5 O at 1.74 to 1.90 Å [GeO₅ square pyramid]", "O1": "1 Ge at 1.74 Å and 2 Lu at 2.28 Å", "O2 and O3": "1 Ge at 1.81 to 1.83 Å and 3 Lu at 2.26 to 2.30 Å", "O4": "2 Ge at 1.90 Å (144° apart) and 2 Lu at 2.32 and 2.36 Å", "O5": "4 Lu (1 at 2.24, 1 at 2.27 and 2 at 2.30 Å)"}, "shortest_distances_of_other_pairs_Å": {"Lu–Ge": 3.26, "Lu–Lu": 3.49, "Ge–Ge": 3.62}, "lowest_mixture_of_other_formulas": [{"formula": "Lu2Ge2O7", "space_group": "Fd-3m", "share_of_atoms": 0.688, "formation_energy_eV_per_atom": -2.836, "structure_is_by_analogy": true}, {"formula": "Lu2O3", "space_group": "Ia-3", "share_of_atoms": 0.312, "formation_energy_eV_per_atom": -3.86, "structure_is_from": "the Materials Project"}], "energy_above_that_mixture_meV_per_atom": 18}, "structure": {"cell": {"a": 10.075, "b": 3.62, "c": 10.929}, "sites": [["Lu", "4c", 0.1124, 0.25, 0.2208], ["Lu", "4c", 0.136, 0.25, 0.5545], ["Ge", "4c", 0.173, 0.25, 0.8793], ["O", "4c", 0.004, 0.25, 0.8471], ["O", "4c", 0.2242, 0.25, 0.038], ["O", "4c", 0.2544, 0.25, 0.7298], ["O", "4c", 0.2691, 0.25, 0.3815], ["O", "4c", 0.493, 0.25, 0.1061]], "relaxed_in": "r²SCAN", "before_relaxation": {"source": "a calculated one from the Materials Project", "space_group": "Pnma", "cell": {"a": 10.161, "b": 3.627, "c": 10.956}, "sites": [["Lu", "4c", 0.1111, 0.25, 0.2245], ["Lu", "4c", 0.1341, 0.25, 0.5608], ["Ge", "4c", 0.1756, 0.25, 0.8846], ["O", "4c", 0.0082, 0.25, 0.8438], ["O", "4c", 0.224, 0.25, 0.0454], ["O", "4c", 0.2592, 0.25, 0.7341], ["O", "4c", 0.2611, 0.25, 0.3883], ["O", "4c", 0.4919, 0.25, 0.1043]]}}, "notes_on_the_results": {"notes": ["Through its 7 O, Lu1 shares edges with 5 Lu and 2 Ge, and corners with 2 Lu and 3 Ge. Through its 7 O, Lu2 shares edges with 7 Lu and 2 Ge, and corners with 2 Lu and 1 Ge. Through its 5 O, Ge shares edges with 4 Lu, and corners with 4 Lu and 2 Ge (Ge–O–Ge 144°).", "Another structure of this formula, one from the Materials Project in space group P2_1/c, lies 5 meV per atom below the crystal. That structure has a formation energy of −3.143 eV per atom and 12.8 Å³ per atom, and is listed with 32 atoms in its primitive cell. On its own mesh of k-points, that structure's gap is 4.3 eV in r²SCAN.", "The Lu₂Ge₂O₇ in the mixture lies 18 meV per atom below a measured form, which is in space group P4_12_12 (COD 1563634).", "No moments survive from a start with parallel spins.", "The band gap is indirect, from a point near k = (0, 0.38, 0) to Γ. The least direct gap lies at Γ. Here k is in the reciprocal axes of the conventional cell."]}, "run_times": {"relaxation_and_ground_state": ["The learned potential PET-MAD, first guess at the structure, which DFT may not use (32 atoms): 17 s on 4 vCPUs (AMD EPYC).", "r²SCAN single point, 2 runs (32 atoms): 15 s (32 k-points, spin-polarised) and 15 s (96 k-points) on 16 vCPUs (AMD EPYC).", "r²SCAN relaxation (32 atoms, 32 k-points, 5 steps): 16 s on 16 vCPUs (AMD EPYC).", "r²SCAN single point with band energies, 2 runs (32 atoms, 32 k-points): 11 s (bands at 11 k-points) and 24 s (bands at 66 k-points) on 16 vCPUs (AMD EPYC).", "Together these used 23 vCPU-minutes."]}}